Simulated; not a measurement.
{"formula": "Pd8AlSb2", "space_group": "C2/m", "property": "Mössbauer parameters", "of": {"nucleus": "121Sb"}, "method": {"name": "r²SCAN", "program": "dft", "known_error": "In our tests its isomer shifts missed 16 measured ones by 0.5 mm/s on average, and its quadrupole couplings missed 83 measured ones of various elements, three of them Sb's, by 10% in the median."}, "notes": ["The parameters are for atoms at rest. Velocities are for the γ ray of 37.13 keV. The coupling is eQVzz, for the ground level's tabulated quadrupole moment Q of −543 mb (Stone, IAEA, INDC(NDS)-0833, 2021).", "The isomer shift is against InSb, from the density at the nucleus by a straight line that is fitted to the measured shifts of 16 sites. In our tests that line put InSb itself at +0.47 mm/s, and not at zero. How well it ranks similar crystals hasn't been tested.", "Spin–orbit coupling is left out, which can move the gradients at and beside Sb. In our tests it moved some heavy elements' by next to nothing, and Bi's in Bi₂Se₃ by over half."], "caution": "Some of these results are doubtful; see the notes after them.", "structure": {"cell": {"a": 14.222, "b": 4.252, "c": 6.45, "beta": 113.35}, "sites": [["Pd", "4i", 0.0892, 0, 0.4333], ["Pd", "4i", 0.1669, 0, 0.9365], ["Pd", "4i", 0.3185, 0, 0.7417], ["Pd", "4i", 0.4736, 0, 0.1948], ["Al", "2a", 0, 0, 0], ["Sb", "4i", 0.3223, 0, 0.3304]], "relaxed_in": "r²SCAN", "starting_structure": "a calculated one from the Alexandria database"}, "values": {"sites": {"Sb": {"isomer_shift_mm_per_s": 1.49, "quadrupole_coupling_mm_per_s": -2.66, "Vzz_1e21_V_per_m2": 6.07, "asymmetry": 0.17, "Vzz_axis": "along a"}}}, "ground_state": {"method": "r²SCAN", "program": "dft", "energy_above_hull_meV_per_atom": 41, "magnetic_order": "none"}, "notes_on_the_results": {"notes": ["At Sb, a coarser mesh of k-points changes the quadrupole coupling by 0.14 mm/s.", "By Löwdin's projections, Sb's valence shell holds 1.55 s and 3.27 p electrons, of which the p orbital along the axis of Vzz holds 1.05 electrons, and the two across it 1.11 each on average. These counts move charge from anions to cations, so they compare only between sites with like neighbours, and to about 0.03 electron. In our tests an imbalance of under 0.2 electron followed the gradient poorly. In a few test crystals an s electron was worth about −19 mm/s of shift, and a p electron +1."]}, "run_times": {"this_property": ["r²SCAN single point with electric field gradients, 2 runs (11 atoms): 10 s (512 k-points) and 33 s (1,080 k-points) on 16 vCPUs.", "r²SCAN single point (11 atoms, 512 k-points): 34 s on 16 vCPUs (Intel Xeon).", "Together these used 21 vCPU-minutes."]}}